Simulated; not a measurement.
{"formula": "Sr5Si3", "space_group": "I4/mcm", "property": "core-level binding energy in X-ray photoemission", "of": {"line": "Si 2p3/2"}, "method": {"name": "HSE06 without the valence electrons' spin–orbit coupling, with a core electron lifted to the Fermi level on one atom in a supercell of 64 atoms, and the valence electrons relaxed (ΔSCF)", "program": "dft", "known_error": "In our tests without moments, this calculation in HSE06 missed 25 measured lines of B to Ti by 0.45 eV on average, mostly on the low side."}, "notes": ["The sites of Si are numbered as the structure lists them, and a value without a site is the mean over its atoms.", "The energies are the calculation's own, with no measured line to set their scale. In the supercell, the DFT code's search for a lower state of the electrons was off. Satellites, vibrations and surfaces are left out."], "structure": {"cell": {"a": 8.096, "c": 15.789}, "sites": [["Sr", "4c", 0, 0, 0], ["Sr", "16l", 0.181, 0.681, 0.1398], ["Si", "4a", 0, 0, 0.25], ["Si", "8h", 0.3926, 0.8926, 0]], "relaxed_in": "r²SCAN", "starting_structure": "a measured one from the Crystallography Open Database"}, "values": {"binding_energy_from_the_fermi_level_eV": 97.85, "binding_energy_from_the_fermi_level_by_site_eV": {"Si1": 97.88, "Si2": 97.83}, "counted_from": "the Fermi level"}, "ground_state": {"method": "r²SCAN", "program": "dft", "energy_above_hull_meV_per_atom": 2, "magnetic_order": "none"}, "notes_on_the_results": {"notes": ["The same calculation in plain r²SCAN gives a mean of 99.52 eV. Part of that difference is the core's own, and alike in all of the element's crystals."]}, "run_times": {"this_property": ["HSE06 single point (16 atoms, 72 k-points): 51 s on 16 vCPUs (AMD EPYC).", "HSE06 ΔSCF core-level binding energy from a ground state and a spin-polarised core-hole run, 2 runs (64 atoms, 18 k-points): 85 min to 1.7 h each on 32 vCPUs (Intel Xeon).", "r²SCAN single point (16 atoms, 72 k-points): 15 s on 4 vCPUs (AMD EPYC).", "r²SCAN ΔSCF core-level binding energy from a ground state and a spin-polarised core-hole run, 2 runs (64 atoms, 18 k-points): 9.0 to 11 min each on 16 vCPUs (AMD EPYC).", "Together these used 106 vCPU-hours."]}}